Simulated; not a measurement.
{"formula": "CaHfTi2O7", "space_group": "P-1", "property": "point defect", "of": {"defect": "Co on Hf's site", "site": ["Hf", "2i", 0.4993, 0.7551, 0.9739]}, "method": {"name": "HSE06 supercell at one k-point, with the atoms held where r²SCAN left them after a search in PBEsol, and corrected for its size", "program": "VASP 6.6.1, with our DFT code for the band gap and the permittivities, and pydefect 0.10.1 for the correction", "known_error": "Twelve levels of V to Ni in five semiconductors, none an oxide or halide, lay 0.2 eV too near the valence band on average and up to 0.75."}, "notes": ["VASP then ran HSE06 on six of the defect's structures and on the perfect cell, with the atoms held. Those are the states that were stable in r²SCAN or might become so, with any other spin that lay lowest in PBEsol but that neither of the two could hold, and the hybrid hasn't tested any other charge. The valence-band top is the perfect cell's highest level, moved by r²SCAN's step from its k-point to the true top, and the gap of 4.6 eV is HSE06's by our DFT code. These values leave out spin–orbit coupling, which hardly changes the ground state's gap.", "In such a compound of Ti, HSE06's gap may be too wide as well as too narrow, and the levels' depths err with it.", "The remaining notes are on the crystal's structure and ground state.", "In a wide-gap oxide of Ti, V, Nb, Ta, Mo or W, the gap in r²SCAN is typically 0 to 15% below the measured edge of absorption, by our tests."], "caution": "Some of these results are doubtful; see the notes after them.", "values": {"host_band_gap_eV": 4.63, "stable_charges": [3, 2, -1, -2], "further_charges_may_be_stable": true, "transition_levels": [{"charges": "+3/+2", "above_valence_band_eV": 0.66, "below_conduction_band_eV": 3.98}, {"charges": "+2/-1", "above_valence_band_eV": 1.32, "below_conduction_band_eV": 3.31}, {"charges": "-1/-2", "above_valence_band_eV": 1.75, "below_conduction_band_eV": 2.88}]}, "structure": {"cell": {"a": 7.188, "b": 7.216, "c": 11.335, "alpha": 81.03, "beta": 80.87, "gamma": 60.64}, "sites": [["Ca", "2i", 0.0002, 0.2451, 0.0095], ["Ca", "2i", 0.2527, 0.4995, 0.4998], ["Hf", "2i", 0.2544, 0.9989, 0.4756], ["Hf", "2i", 0.4993, 0.7551, 0.9739], ["Ti", "2i", 0.0838, 0.4774, 0.2531], ["Ti", "2i", 0.1272, 0.8768, 0.2454], ["Ti", "2i", 0.3589, 0.6341, 0.7475], ["Ti", "2i", 0.374, 0.1287, 0.7515], ["O", "2i", 0.0381, 0.882, 0.4178], ["O", "2i", 0.0666, 0.2226, 0.7858], ["O", "2i", 0.0775, 0.838, 0.7825], ["O", "2i", 0.1111, 0.3256, 0.4015], ["O", "2i", 0.1655, 0.3927, 0.1032], ["O", "2i", 0.2111, 0.8764, 0.0706], ["O", "2i", 0.2444, 0.4458, 0.7219], ["O", "2i", 0.2991, 0.5553, 0.2784], ["O", "2i", 0.3397, 0.9248, 0.2933], ["O", "2i", 0.3774, 0.1166, 0.5823], ["O", "2i", 0.3798, 0.705, 0.5734], ["O", "2i", 0.3808, 0.1247, 0.9207], ["O", "2i", 0.3841, 0.5344, 0.9163], ["O", "2i", 0.4438, 0.8353, 0.792]], "relaxed_in": "r²SCAN", "starting_structure": "a guess, made by putting other elements into another crystal's structure, and relaxing or resizing it with learned potentials"}, "ground_state": {"method": "r²SCAN", "program": "our DFT code", "energy_above_hull_meV_per_atom": 0, "magnetic_order": "none"}, "notes_on_the_results": {"notes": ["Charges from +3 to −3 were calculated, in a supercell of 132 atoms whose images lie 12.4 Å apart. There, at one mean-value k-point, away from Γ, VASP relaxed 44 defect structures with PBEsol, and then, with r²SCAN, the best at each charge that the defect held. A relaxation stops, often at its first step in the second functional, once it is predicted to gain under 4 meV more in the first or 8 meV in the second, and that gain is counted. One that runs out of steps may have up to 50 meV left. The size correction (after Kumagai and Oba) uses a static permittivity of 37 to 56 by axis. Of two sites it is on the one that is lowest at a charge of −1, by 0.18 eV in PBEsol. Its other charges were started only there, and on another site its levels may differ.", "As the Fermi level rises through the gap, the defect's charge goes from +3 to +2, then −1, then −2. (+3/+2) lies 0.66 eV above the valence-band top and 3.98 eV below the conduction-band bottom. (+2/−1) lies 1.32 eV above the valence-band top and 3.31 eV below the conduction-band bottom. It takes more than one electron at once (negative U), and there the charge +1 lies 0.87 eV higher and 0 lies 0.47 eV higher. (−1/−2) lies 1.75 eV above the valence-band top and 2.88 eV below the conduction-band bottom.", "Counting from the valence-band top, the study from r²SCAN's energies, in the same gap, has (+3/+2) at 1.10 eV; (+2/0) at 1.42 eV; (0/−1) at 1.53 eV; (−1/−2) at 2.18 eV.", "At a charge of −1, with four unpaired electrons and 81% of the atoms' spin on one Co, it has 5 O at 1.85 to 2.18 Å, where Hf had 7 O at 2.02 to 2.37 Å (of which 2 O are now 2.62 to 2.89 Å away). At a charge of −2, with three unpaired electrons and 92% of the atoms' spin on one Co, it has 5 O at 1.99 to 2.20 Å, where Hf had 7 O at 2.02 to 2.37 Å (of which 2 O are now 2.67 to 2.69 Å away), and one Ti atom has moved 0.7 Å towards the defect's site. At a charge of +2, with one unpaired electron and 80% of the atoms' spin on one Co, it has 6 O at 1.80 to 2.08 Å, where Hf had 7 O at 2.02 to 2.37 Å (of which 1 O is now 2.84 Å away), and lies 0.4 Å off the site, and one O atom has moved 1.3 Å off its site, and two O have formed a bond of 1.48 Å. At a charge of +3, with two unpaired electrons and 82% of the atoms' spin on one Co and one O, it has 6 O at 1.78 to 2.09 Å, where Hf had 7 O at 2.02 to 2.37 Å (of which 1 O is now 2.80 Å away), and lies 0.4 Å off the site, and one O atom has moved 1.3 Å off its site, and two O have formed a bond of 1.45 Å.", "At a charge of +3, HSE06 leaves a force of 1.9 eV/Å, net of any in the perfect cell, on an atom, so that state might gain up to some tenths of an eV by relaxing.", "At a charge of −3 at least one starting structure didn't settle, or rearranged the whole cell, and is left out. Where Co has a partly filled d or f shell, its levels are less sure, since its structures and spins come from semilocal functionals, and a hybrid too can misplace such a shell.", "No charge more positive than +3 was calculated, though it may reach one, so a level may be missing. Only the nearest neighbours are listed, so longer bonds may be left out."]}, "run_times": {"this_property": ["Our DFT code, r²SCAN single point (44 atoms, 24 k-points): 7 s on 16 vCPUs (AMD EPYC).", "Our DFT code, HSE06 single point with band energies (44 atoms, 12 k-points, bands at 5 k-points): 4.2 min on 16 vCPUs (AMD EPYC).", "Our DFT code, r²SCAN single point with band energies (44 atoms, 48 k-points, bands at 4 k-points): 13 s on 16 vCPUs (AMD EPYC).", "Our DFT code, r²SCAN DFPT Γ-point phonons, permittivity and Born charges with their ground state (44 atoms, 24 k-points, further k-points of its own for the field's response): 12 min on 16 vCPUs (Intel Xeon).", "pydefect, finite-size charge corrections, 53 runs: 2 to 4 s each on 4 vCPUs, summing to 1.9 min.", "Its runs, timed or not, include those on the perfect crystal, and the semilocal search for the defect's structures."]}}